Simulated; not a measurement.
{"step": "CHCHCC* → C2H2* + C2*", "face": "IrAl(110)", "about": "Part of a network of reactions for the thermal atomic layer deposition of IrAl on itself. The slab was cut from the crystal at rev-vdW-DF2's lattice (a = 3.006 Å), and is 6.5 Å thick, with its lowest 50% of atoms held and Al and Ir outermost. In rev-vdW-DF2 it had the lowest surface energy, by only 1 to 3%, of 8 endings of 5 low-index faces that aren't polar, each in its smallest cell, at chemical potentials midway between those of the film's equilibria with its two neighbouring solids. In rev-vdW-DF2's tests of this slab with Cl, CO and an adatom, a finer k-mesh than the energies' moved an energy of adsorption by up to 0.04 eV (2.2%), a wider cell (where the site was the same) by 0.02 eV (1.0%), and more held layers by 0.08 eV (4.1%), where the percentages are of those energies' mean size.", "method": "Plane-wave PAW DFT in our DFT code. rev-vdW-DF2 made the structures and vibrations, from starts that learned potentials proposed, and r²SCAN+rVV10, optB88-vdW and RPBE are single points on those structures. optB88-vdW is close kin to rev-vdW-DF2, so their agreement shows little, and RPBE has no dispersion, so it binds large fragments too weakly. A star marks what is adsorbed. Each fragment is alone in its cell on a clean face, where a film that grows is crowded and rough. Energies are electronic, with no zero-point energy unless they say so. The slab is Al32Ir32, with its lowest 32 atoms held, in a cell of 1.02 nm² by 22.5 Å, with a dipole correction. Its k-mesh is 2×2 shifted for structures and 3×3 for energies, which are extrapolated from a Gaussian smearing of 0.2 eV. Each energy had a search for lower electronic states. rev-vdW-DF2's also tested for a magnet, and the other methods have spin only where it found one. Wavenumbers are with the slab held still, so by the reduced mass the stretch of a bond to one of its atoms is too low, by up to about half where that atom is much the lighter. Reactants and products are each at their lowest found, and apart, from runs that aren't among those timed here. Atoms count as bonded within 1.22 times the sum of their covalent radii plus 0.1 Å, and hollows of different stacking aren't told apart.", "search": "The learned potential PET-MAD began 18 scans and 40 guesses with the bonds half made, and refined the lowest, which it also tried at 24 other places. Another learned potential climbed from 32 copies of the lowest tops. DFT tried 2 of the lowest paths, and a lower one may exist. Moves between sites and conformers are taken to be faster than the step. One calculator jumped between all these structures, which is the likely cause of any warning on its trajectory's energy.", "known_errors": ["Against 15 barriers of small molecules on Ru, Rh, Ir and NiAl, derived from measurements (three are those of functionals that match molecular beams, one of them RPBE), the mean absolute error was 0.41 eV (46% of the mean size) in rev-vdW-DF2, 0.50 (55%) in r²SCAN+rVV10, 0.35 (39%) in optB88-vdW and 0.16 (18%) in RPBE. On average rev-vdW-DF2 put the 7 from the gas 0.56 eV (77%) too low, the 5 splittings on the surface 0.29 eV (31%) too low and the 3 recombinations 0.28 eV (22%) too high. In rev-vdW-DF2, 29 differences between them of over 0.2 eV (0.87 on average) were 58% off, and 86% had the right sign. So rev-vdW-DF2 missed our pass mark (0.2 eV and 25%, with differences under 50% off and 85% right in sign). RPBE met it. Trends between faces are barely tested. No measured case had a halogen, a precursor or a large ligand, or was on Mo or a silicide.", "A random 162 steps were searched again on PET-MAD alone, about three times as hard and from another seed. In rev-vdW-DF2 its top was over 0.1 eV lower (about 14% of a typical barrier) in 24, and that much higher in 11. Only 10 of the lower ones were converged saddles that lead to the products, and those were at most 0.5 eV lower.", "As a test of the program alone, VASP made r²SCAN+rVV10 single points on the same structures for 1099 steps of smaller fragments without spin. Its barriers differed from our DFT code's by a mean 0.004 eV (0.6% of their mean size), and by at most 0.03."], "outcome": "The top is a saddle that was converged on DFT's forces, with a negative curvature along its mode. DFT relaxations from its two sides gave the structures before and after it. Those could stop at 0.05 eV/Å, so either may be a shelf and no true minimum.", "top_above_the_reactants_eV": {"rev-vdW-DF2": 1.35, "r²SCAN+rVV10": 1.4, "optB88-vdW": 1.39, "RPBE": 1.42, "range": "0.07 eV, 5% of their mean size (0.05 eV without RPBE)"}, "reaction_energy_eV": {"rev-vdW-DF2": -0.18, "r²SCAN+rVV10": -0.38, "optB88-vdW": -0.17, "RPBE": -0.06, "range": "0.32 eV, 162% of their mean size (0.21 eV without RPBE)", "signs": "agree"}, "rates": {"about": "By transition-state theory, at kT/h over the highest in free energy of the top and the two sides, with no tunnelling, diffusion or count of equivalent paths. Where two fragments meet, a constant is per site, and is to be multiplied by both coverages. The adsorbate's atoms vibrate harmonically on a rigid slab, with imaginary modes and those under 50 cm⁻¹ raised to that, which understates the entropy of what is loosely bound.", "°C": [200, 300, 400], "forward": {"rev-vdW-DF2_zero_point_change_to_the_top_eV": -0.07, "rev-vdW-DF2_prefactor_over_the_top_at_300_°C_per_s": "4.5e+12", "log10_rate_constant_per_s": {"rev-vdW-DF2": [-1.0, 1.4, 3.1], "r²SCAN+rVV10": [-1.5, 1.0, 2.7], "optB88-vdW": [-1.5, 1.0, 2.8], "RPBE": [-1.8, 0.8, 2.6], "range": [0.8, 0.6, 0.5], "range_without_RPBE": [0.5, 0.4, 0.4]}}, "backward": {"rev-vdW-DF2_zero_point_change_to_the_top_eV": -0.04, "rev-vdW-DF2_prefactor_over_the_top_at_300_°C_per_s": "9.8e+12", "log10_rate_constant_per_s": {"rev-vdW-DF2": [-3.0, -0.2, 1.8], "r²SCAN+rVV10": [-5.6, -2.3, 0.0], "optB88-vdW": [-3.2, -0.4, 1.7], "RPBE": [-2.4, 0.3, 2.2], "range": [3.2, 2.6, 2.2], "range_without_RPBE": [2.6, 2.1, 1.8]}}}, "in_rev-vdW-DF2": {"apart": {"CHCHCC*": "C to 1 Al and 2 Ir; C to 1 Al and 1 Ir (×2)", "C2H2*": "C to 2 Al and 1 Ir (×2)", "C2*": "C to 2 Al and 1 Ir (×2)"}, "along_the_path": {"before": {"eV_against_the_top_on_the_structures_mesh": -1.07, "parting_C2–C3_Å": 1.42, "bonded": "C to 2 Al and 1 Ir; C to 1 Al; C to 1 Ir; C to 2 Ir"}, "top": {"eV_against_the_top_on_the_structures_mesh": 0.0, "parting_C2–C3_Å": 1.97, "bonded": "C to 2 Al and 1 Ir (×2); C to 1 Ir (×2)"}, "after": {"eV_against_the_top_on_the_structures_mesh": -0.74, "parting_C2–C3_Å": 2.78, "bonded": "C to 2 Al and 1 Ir (×2); C to 1 Al and 1 Ir (×2)"}}, "at_the_top": {"bonds_to_the_slab_Å": {"C1–Ir(s)": [2.02], "C1–Al(s)": [2.16, 2.22], "C2–Ir(s)": [2.02], "C2–Al(s)": [2.2, 2.24], "C3–Ir(s)": [2.14], "C5–Ir(s)": [2.05]}, "own_bonds_Å": {"C1–C2": 1.3, "C3–H4": 1.09, "C3–C5": 1.38, "C5–H6": 1.1}, "bader_charge_e": -1.6, "bader_charges_e": {"C1": -0.66, "C2": -0.63, "C3": -0.19, "H4": 0.07, "C5": -0.26, "H6": 0.06}, "work_function_eV": {"clean": 5.22, "with_it": 4.84}, "d_band_centre_of_the_bonded_atoms_when_clean_eV": -1.69, "largest_move_of_a_slab_atom_Å": 0.23, "wavenumbers_cm-1": "413i 174 283 357 373 422 448 473 504 600 688 825 1019 1147 1260 1553 3003 3074", "structure_Å": "C1 0.00 0.00 1.16; C2 -1.05 0.76 1.18; C3 -2.00 2.36 1.84; H4 -2.52 1.99 2.72; C5 -1.29 3.53 1.74; H6 -1.15 4.18 2.61; Al(s) -1.52 -1.03 -0.08; Al(s) 0.46 1.65 -0.15; Ir(s) 1.22 -0.93 -0.15; Ir(s) -2.34 1.60 -0.13; Ir(s) -0.59 3.96 -0.14"}}, "run_times": ["a search for a fragment's poses with the learned potential PET-MAD (70 atoms): 255 s on 16 vCPUs (AMD EPYC).", "a search for a step's saddles with the learned potential PET-MAD (70 atoms): 1,236 s on 16 vCPUs (Intel Xeon).", "rev-vdW-DF2 search for a saddle and its ends in our DFT code, with the learned potential PET-MAD choosing the steps (70 atoms): 863 s on 16 vCPUs (Intel Xeon).", "rev-vdW-DF2 relaxation of a slab in our DFT code (64 atoms): 18 s on 16 vCPUs (AMD EPYC).", "rev-vdW-DF2 single point on a slab in our DFT code, with a search for lower electronic states, 3 runs (64 to 70 atoms): 18 to 246 s each on 16 vCPUs (AMD EPYC, Intel Xeon).", "r²SCAN+rVV10 single point on a slab in our DFT code, with a search for lower electronic states, 2 runs (64 to 70 atoms): 67 to 155 s each on 16 vCPUs (AMD EPYC, Intel Xeon).", "optB88-vdW single point on a slab in our DFT code, with a search for lower electronic states, 2 runs (64 to 70 atoms): 24 to 114 s each on 16 vCPUs (AMD EPYC, Intel Xeon).", "RPBE single point on a slab in our DFT code, with a search for lower electronic states, 2 runs (64 to 70 atoms): 18 to 44 s each on 16 vCPUs (AMD EPYC, Intel Xeon).", "searches for saddles and their ends with a learned potential, and not DFT (70 atoms): 15 s on one shared H100.", "rev-vdW-DF2 force constants of an adsorbate by finite differences in our DFT code (70 atoms): 427 s on 16 vCPUs (AMD EPYC)."]}